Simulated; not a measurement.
{"formula": "V2MoCr", "space_group": "P4/mmm", "property": "magnetic ground state among collinear orders", "method": {"name": "r²SCAN", "program": "dft", "known_error": "On metals of V to Ni other than oxides and halides in our tests, it told rightly whether a magnet has a net moment or is an antiferromagnet in 82 of 96, made strong magnets' net moments 14% too large on average, and gave moments to 13 of 22 that have no magnetic order. Its competing phases and elements may have used any of our builds. Put on one zero, their energies agreed within 0.13 meV per atom in nine of ten, but about one magnetic run in fifty ended in another state."}, "notes": ["The moments are spins alone, and a site's is that within a sphere whose radius is about 0.4 of its atom's shortest bond.", "r²SCAN puts the magnetic metals Cr, Fe and Co too low in energy beside many of their compounds, so one that has been made can seem unstable, most of all where that element is among its competing phases.", "Plain r²SCAN's moments in the antiferromagnetic metals that we tested were about right where the measured ones are large, but 1 to 2 μB too high where those are about 2 μB or less. Plain r²SCAN also gives moments, small or large, to many metals that have no magnetic order."], "caution": "Some of these results are doubtful; see the notes after them.", "values": {"magnetic_order": "antiferromagnetic", "kind_of_order_is_decided_in_this_method": true, "net_moment_μB_per_formula_unit": 0.0, "site_moments_μB": {"V": [0.9, -0.9], "Cr": [1.77, -1.77]}, "list_of_orders": [{"order": "the ground state's order (spins opposed in all of the Cr–V pairs at 2.56 Å and all of the V–V pairs at 3.11 Å)", "energy_meV_per_magnetic_atom": -17.0}, {"order": "Cr opposed to V (spins opposed in all of the Cr–V pairs at 2.56 Å and none of the V–V pairs at 3.11 Å) (0.6 μB on V and 1.2 μB on Cr)", "energy_meV_per_magnetic_atom": 0}, {"order": "no moments", "energy_meV_per_magnetic_atom": 8.0}]}, "structure": {"cell": {"a": 3, "c": 6.043}, "sites": [["V", "2g", 0, 0, 0.2554], ["Mo", "1c", 0.5, 0.5, 0], ["Cr", "1d", 0.5, 0.5, 0.5]], "relaxed_in": "r²SCAN", "starting_structure": "a calculated one from the Alexandria database"}, "ground_state": {"method": "r²SCAN", "program": "dft", "energy_above_hull_meV_per_atom": 43}, "notes_on_the_results": {"notes": ["By their coarse meshes of k-points, the list's energies can be several meV off.", "Spins are opposed in all of the Cr–V pairs at 2.59 Å and in none of the V–V pairs at 2.96 Å. The spins form alternating (001) layers, 1.5 to 3.1 Å apart.", "This is the lowest state found from 19 collinear starts. The list's distances and energies, per V or Cr atom, are from rougher runs with fewer k-points, on the structure relaxed from parallel spins. With the two compared states relaxed and with the full k-points, this state lies 23 meV per V or Cr atom below the state that parallel spins led to. Some spins of a parallel start turned over by themselves, so there is no relaxed parallel state to compare with."]}}